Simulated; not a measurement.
{"formula": "Pt2Ga", "space_group": "Pmma", "property": "Bader charges", "method": {"name": "r²SCAN, with Bader's analysis of the density", "program": "our DFT code", "known_error": "In our tests on over 100 crystals, our DFT code's and VASP's mean charges of an element differed by 0.01 e in the median, and by about 0.3 e at most, in perchlorates, where our DFT code's match a calculation with all the electrons."}, "notes": ["Sites are numbered by element in the order of the structure's list, and are given only where an element's atoms differ by 0.05 e or more.", "A Bader charge is not an oxidation state: in a salt it's usually smaller, and in an alloy it also counts how the atoms share the space.", "Our own script averages the atoms' charges, and gives any maximum of the density on a bond between two like atoms of a non-metal or metalloid to those atoms.", "Electrons between the atoms, as in an electride, count as an atom's unless the density has a maximum there.", "The values leave out spin–orbit coupling."], "structure": {"cell": {"a": 16.548, "b": 3.922, "c": 5.519}, "sites": [["Pt", "2a", 0, 0, 0], ["Pt", "2f", 0.25, 0.5, 0.2354], ["Pt", "4i", 0.155, 0, 0.4483], ["Pt", "4i", 0.1682, 0, 0.9417], ["Pt", "4j", 0.0687, 0.5, 0.7049], ["Ga", "2c", 0, 0, 0.5], ["Ga", "2f", 0.25, 0.5, 0.7065], ["Ga", "4j", 0.0933, 0.5, 0.1829]], "relaxed_in": "r²SCAN", "starting_structure": "a measured one from the Crystallography Open Database"}, "values": {"mean_charges_e": {"Pt": -0.48, "Ga": 0.95}, "charges_of_unlike_sites_e": {"Pt1": -0.54, "Pt2": -0.41, "Pt3": -0.47, "Pt4": -0.42, "Pt5": -0.54}, "mean_basin_volumes_Å3": {"Pt": 17.3, "Ga": 10.3}}, "ground_state": {"method": "r²SCAN", "program": "our DFT code", "energy_above_hull_meV_per_atom": 0, "magnetic_order": "none"}, "notes_on_the_results": {"notes": ["The remaining notes are on the crystal's structure and ground state.", "Spin–orbit coupling takes the ground state's density of states at the Fermi level from 0.15 to 0.19 per eV per atom."]}, "run_times": {"this_property": ["Our DFT code, r²SCAN single point with Bader charges (24 atoms, 252 k-points): 41 s on 16 vCPUs (AMD EPYC)."]}}